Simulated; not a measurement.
{"formula": "K2Th2S5", "space_group": "Cmce", "property": "electric field gradients and quadrupole couplings", "method": {"name": "r²SCAN+rVV10", "program": "dft", "known_error": "In our tests on 74 crystals, 83 quadrupole couplings of various elements lay typically 10% from the measured ones, and within 25% four times in five, though small ones can be far off."}, "notes": ["The gradients are for atoms at rest. Vzz is the tensor's principal value of largest size. A coupling is the size of eQVzz/h, for the isotope's tabulated quadrupole moment Q (Stone, IAEA, INDC(NDS)-0833, 2021). A site's number counts its element's sites in the structure's order.", "Spin–orbit coupling is left out, which can move the gradients at and beside Th. In our tests it moved some heavy elements' by next to nothing, and Bi's in Bi₂Se₃ by over half.", "We haven't compared a gradient at Th with measurement, so the known error doesn't cover it.", "The remaining notes are on the crystal's structure and ground state.", "The gap in r²SCAN+rVV10 is typically 20 to 30% too narrow, by our tests.", "With spin–orbit coupling a gap in r²SCAN+rVV10 is usually too narrow, so it needn't be nearer the real one than the gap without."], "caution": "Some of these results are doubtful; see the notes after them.", "values": {"sites": {"K": {"Vzz_1e21_V_per_m2": -2.06, "asymmetry": 0.72, "Vzz_axis": "along a (towards a neighbouring S)", "isotope": "39K", "quadrupole_coupling_size_MHz": 3.01, "highest_NQR_line_MHz": 1.63}, "Th": {"Vzz_1e21_V_per_m2": -6.76, "asymmetry": 0.14, "isotope": "229Th", "quadrupole_coupling_size_MHz": 508, "highest_NQR_line_MHz": 152}, "S1": {"Vzz_1e21_V_per_m2": -5.29, "asymmetry": 0.01, "isotope": "33S", "quadrupole_coupling_size_MHz": 8.88, "highest_NQR_line_MHz": 4.44}, "S2": {"Vzz_1e21_V_per_m2": -3.26, "asymmetry": 1.0, "isotope": "33S", "quadrupole_coupling_size_MHz": 5.48, "highest_NQR_line_MHz": 3.16}}}, "structure": {"cell": {"a": 15.236, "b": 7.846, "c": 7.852}, "sites": [["K", "8d", 0.2062, 0, 0], ["Th", "8f", 0, 0.1643, 0.3357], ["S", "4a", 0, 0, 0], ["S", "16g", 0.1155, 0.1452, 0.6449]], "relaxed_in": "r²SCAN+rVV10", "starting_structure": "a calculated one from the Alexandria database"}, "ground_state": {"method": "r²SCAN+rVV10", "program": "dft", "energy_above_hull_meV_per_atom": 22, "magnetic_order": "none"}, "notes_on_the_results": {"notes": ["Where the asymmetry is near 1, Vzz's sign and axis say little."]}, "run_times": {"this_property": ["r²SCAN+rVV10 single point with electric field gradients (18 atoms, 90 k-points): 9 s on 16 vCPUs (AMD EPYC)."]}}